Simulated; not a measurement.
{"formula": "BiAlF6", "space_group": "R-3", "property": "surface energy and band edges", "of": {"face": "(1 0 -1 4)", "termination": "F, with F at 0.34 Å and BiAlF2 at 1.18 Å beneath it as cut"}, "method": {"name": "r²SCAN on a slab", "program": "dft"}, "notes": ["The cut breaks 5.0 Al–F (1.81 Å) and 5.0 Bi–F (2.28 Å) bonds per nm², for the two new faces together.", "The slab is bare and stoichiometric. A learned potential (PET-OMat) chose its cut and starting positions, from which r²SCAN relaxed it.", "The values leave out spin–orbit coupling.", "The remaining notes are on the crystal's structure and ground state.", "Without spin–orbit coupling, the gap in r²SCAN of a compound of Pb, Bi or Po can be far wider than the real one, as it is in PbTe and Bi₂Te₃.", "With spin–orbit coupling a gap in r²SCAN is usually too narrow, so it needn't be nearer the real one than the gap without."], "caution": "Some of these results are doubtful; see the notes after them.", "structure": {"cell": {"a": 5.199, "c": 14.19}, "sites": [["Bi", "3a", 0, 0, 0], ["Al", "3b", 0, 0, 0.5], ["F", "18f", 0.0044, 0.2856, 0.5739]], "relaxed_in": "r²SCAN", "starting_structure": "a calculated one from the Alexandria database", "slab": {"atoms": 32, "thickness_A": 11.1, "surface_cell": {"a": 5.2, "b": 7.64, "gamma": 90.0}}}, "values": {"surface_energy_J_per_m2": null, "ionisation_energy_eV": null, "electron_affinity_eV": null}, "ground_state": {"method": "r²SCAN", "program": "dft", "energy_above_hull_meV_per_atom": 52, "magnetic_order": "none"}, "notes_on_the_results": {"notes": ["More than 3.5 Å below the face, neighbouring atoms move 0.6 Å against each other as the slab relaxes, so it may no longer be a piece of this crystal. So its figures are unreliable, and none is given as a value."], "on_the_method": {"known_error": "None applies, since it gives no value."}}, "run_times": {"this_property": ["The learned potential PET-OMat, first guess at the structure, which DFT may not use (8 atoms): 9 s on 4 vCPUs (Intel Xeon).", "The learned potential PET-OMat, screening and relaxations of candidate slabs, 3 runs (at most 128 atoms): from 1.7 min (1 face) to 15 min (14 faces) on 16 vCPUs, summing to 18 min.", "r²SCAN relaxation in a fixed cell, 6 runs (cell with vacuum): from 12 s (24 atoms, 12 k-points, 6 steps) to 29 s (32 atoms, 9 k-points, 14 steps) on 16 vCPUs (AMD EPYC), summing to 2.0 min.", "r²SCAN single point, 6 runs: from 7 s (8 atoms, 112 k-points) to 21 s (32 atoms, 6 k-points, cell with vacuum) on 4 vCPUs, summing to 72 s.", "r²SCAN single point, 5 runs (cell with vacuum): from 11 s (32 atoms, 12 k-points) to 15 s (48 atoms, 12 k-points) on 16 vCPUs (AMD EPYC), summing to 64 s.", "r²SCAN single point with band energies, 2 runs (cell with vacuum): 23 s (40 atoms, 16 k-points, bands at 38 k-points) and 32 s (48 atoms, 12 k-points, bands at 29 k-points) on 16 vCPUs (AMD EPYC).", "r²SCAN single point with band energies (8 atoms, 4×4×4 k-mesh, bands at 1 k-point): 4 s on 4 vCPUs (Intel Xeon).", "HSE06 single point (8 atoms, 4×4×4 k-mesh): 9 s on 16 vCPUs (AMD EPYC).", "HSE06 single point, 2 runs (cell with vacuum): 23 s (24 atoms, 9 k-points) and 23 s (32 atoms, 6 k-points) on 16 vCPUs (AMD EPYC).", "Together these used 6.3 vCPU-hours.", "These runs were for 4 cuts of its faces together."]}}